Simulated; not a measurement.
{"formula": "Fe3O4", "space_group": "Imma", "property": "orbital make-up of the electronic states", "method": {"name": "r²SCAN+U (U = 2.5 eV on Fe), with Löwdin's projections of the states", "program": "our DFT code", "known_error": "In our tests on eleven compounds of Cr to Ni, VASP's U, which acts on other orbitals than our DFT code's, gave the d states 1 to 9 points more of the valence edge, in one made the lowest empty state another band's, and moved the d states' centre up by up to 0.4 eV and the anion's p down by up to 0.6 in the five where those were compared, while another choice of orbitals often changes a share by 10 to 60% of itself."}, "notes": ["Our DFT code projects the states on free atoms' orbitals, made orthogonal by Löwdin's method, and our own script averages over energy, so counts and shares are approximate.", "A shell's centre is the mean energy of the middle 80% of its filled states, over all its element's atoms, and its marks are the means around their 10% and 90% points. Its count includes its share of the bonds, so a formally empty shell has one too.", "What a shell has below the lowest energy that is counted, as in the 2s bands of N, O and F, is left out, so its count can be short.", "Energies are from the valence-band top, and states are counted down to −12 eV. A shell may have gaps between its marks, so its centre is a mean and needn't be a level. Weight in a distant band can pull a mark far out, and the centre too.", "The U lowers the filled states of the shell that it acts on and raises the empty ones, so these figures depend on its size.", "The shares of the highest filled and the lowest empty state are means over any states that are degenerate with them. Those within 0.3 eV can differ, since a flatter band nearby can outweigh that state.", "The rest of the states lies in shells that aren't named, such as most elements' outer s, or in no orbital, as between the atoms. Most metals' empty p shells aren't projected on, so their neighbours' counts and shares take in part of that weight.", "The remaining notes are on the crystal's structure and ground state.", "In our tests on oxides, the gap in r²SCAN with a U missed measured ones by 0.5 eV on average, and was about as often too wide as too narrow.", "r²SCAN+U can choose the wrong magnetic order, or give one to a crystal that really has none."], "caution": "The crystal's structure or ground state is in some doubt; see the notes after the results.", "structure": {"cell": {"a": 5.914, "b": 5.979, "c": 8.506}, "sites": [["Fe", "4a", 0, 0, 0], ["Fe", "4c", 0.25, 0.25, 0.25], ["Fe", "4e", 0, 0.25, 0.6309], ["O", "8h", 0, 0.0041, 0.2382], ["O", "8i", 0.2358, 0.25, 0.9982]], "relaxed_in": "r²SCAN+U (U = 2.5 eV on Fe)", "starting_structure": "a calculated one from the Materials Project"}, "values": {"filled_shells": {"Fe 3d": {"electrons_per_atom": 5.9, "centre_eV": -5.89, "lower_mark_eV": -8.4, "upper_mark_eV": -1.8}, "O 2p": {"electrons_per_atom": 5.2, "centre_eV": -4.65, "lower_mark_eV": -7.5, "upper_mark_eV": -2.3}}, "shares_within_0.3_eV_of_the_valence_band_top_percent": {"Fe 3d": 90, "O 2p": 9, "the rest": 1}, "shares_within_0.3_eV_of_the_conduction_band_bottom_percent": {"Fe 3d": 92, "O 2p": 5, "the rest": 2}, "shares_of_the_highest_filled_state_percent": {"Fe 3d": 79, "O 2p": 20, "the rest": 1}, "shares_of_the_lowest_empty_state_percent": {"Fe 3d": 94, "O 2p": 3, "the rest": 3}, "other_spins_edge_below_the_valence_band_top_eV": 0.94, "other_spins_edge_above_the_conduction_band_bottom_eV": 0.77, "top_and_bottom_have_opposite_spins": false}, "ground_state": {"method": "r²SCAN+U", "program": "our DFT code", "energy_above_hull_meV_per_atom": 0, "magnetic_order": "ferrimagnetic"}, "notes_on_the_results": {"notes": ["The remaining notes are on the crystal's structure and ground state.", "The electrons with a U may settle in several states, and this is the lowest that a search found in this cell."]}, "run_times": {"this_property": ["Our DFT code, r²SCAN+U single point with density of states (14 atoms, 7×7×7 k-mesh, 13×13×13 k-mesh for the density of states, spin-polarised): 98 s on 16 vCPUs (Intel Xeon)."]}}